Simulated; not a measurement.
{"material": "Pm-3m PrHg(110) on Cmcm TiSi₂(021)", "family": "joints between two conductors", "design": {"substrate": "TiSi2 Cmcm", "film": "PrHg", "fit": 1}, "method": "One abrupt interface between two stoichiometric slabs in vacuum, at 0 K, with the film strained to the substrate. Indices are on the axes of each space group's standard setting. Each crystal was relaxed beforehand in r²SCAN+rVV10 in VASP. The learned potential PET-MAD ranked its faces and endings, and with D3 chose the arrangement, and but for magnetic metals and some other magnets set the film's thinning and inner displacements and each slab's far face, which DFT holds as they are. r²SCAN+rVV10 in our DFT code (PAW, 480 eV, dipole correction) relaxed up to 6 Å on each side of the interface, and the same atoms of each slab alone, for up to three pairs of endings. The values are those of the pair with the highest work of separation less the cost of its two cuts, which is the potential's less what the bare slabs gain in DFT.", "check_against_measurements": {"summary": "The works were compared with published values for 30 pairs. The 6 pairs of solid elements, whose values rest on estimated surface energies, were 0.27 J/m² off (root mean square), but the 24 of a metal on a carbide, nitride or boride, mostly measured as liquid drops and then raised by 28% (the median by which the solid metals' calculated surface energies exceed their liquids' measured surface tensions), were 1.3 J/m² too high on average, and their differences hardly beat predicting none (1.15 against 1.26 J/m²). The work functions of 41 faces, nearly all of elements, were 0.31 eV off, and 0.11 eV too low on average. Works between other compounds, and the distance, are unchecked. About a fifth of the library was added after this comparison: most of its magnets, ordered alloys and semimetals, every crystal of over 24 atoms, and those with Pr, Nd or a noble gas.", "properties": {"work of separation": {"bar": "missed, with an error in a change of 1.18 J/m², against a bar of 0.45 and 1.44 for predicting no change", "least_change_taken_as_resolved": "1.45 J/m²"}, "contact potential": {"bar": "missed, with an error in a change of 0.41 eV, against a bar of 0.30 and 0.82 for predicting no change", "least_change_taken_as_resolved": "0.45 eV"}}}, "warnings": ["The 4f electrons of Pr are held in the core, as for a trivalent atom, by pslibrary's PAW files with an added f projector that was set by agreement with VASP.", "Nothing tests how far the two crystals would react in time, or whether this interface could be grown. Other faces, endings or oxygen contents can give very different values."], "caution": "Some of these results are doubtful; see the notes after them.", "substrate": {"formula": "TiSi2", "space_group": "Cmcm", "lattice_lengths_A": [3.522, 13.501, 3.563], "face": "(021)", "cells_in_the_ending": 1, "outer_planes_before_relaxing": "Si, Si at 0.4 Å, Ti₂ at 1.2 Å, Si at 1.9 Å", "on_the_relaxed_bare_face": "each element's outermost atom lies at a depth of 0.0 Å for Si and 1.0 Å for Ti", "bare_work_function_eV": 4.9}, "film": {"formula": "PrHg", "space_group": "Pm-3m", "lattice_lengths_A": [3.825, 3.825, 3.825], "face": "(110)", "cells_in_the_ending": 1, "outer_planes_before_relaxing": "PrHg, PrHg at 2.7 Å", "on_the_relaxed_bare_face": "each element's outermost atom lies at a depth of 0.0 Å for Pr and 0.3 Å for Hg", "note": "The lattice lengths are the unstrained crystal's, and the bare levels the strained film's.", "bare_work_function_eV": 3.31}, "fit": "4 cells of PrHg(110) on 3 of TiSi₂(021), with [1-1-2] along [31-2], in 80.7 Å² and 112 atoms; the film is strained by −0.2% and −2.3% in the plane and +1.3% along its normal", "values": {"work_of_separation_J_per_m2": 2.31, "shortest_distance_across_A": 2.58, "contact_potential_eV": -1.58}, "standard_errors": {}, "definitions": {"work_of_separation_J_per_m2": "The energy to part the interface into two relaxed slabs, with the film still strained.", "shortest_distance_across_A": "The shortest distance between an atom of the substrate and one of the film.", "contact_potential_eV": "The film's work function less the substrate's, on the bare faces that join."}, "search": ["the learned potential PET-MAD, with D3's dispersion, relaxed 32 placings, and has a work of separation of 2.53 J/m² for this one", "TiSi₂ ends, before relaxing and in one cell of its face, in Si, Si at 0.4 Å, Ti₂ at 1.2 Å, Si at 1.9 Å", "PrHg ends, before relaxing and in one cell of its face, in PrHg, PrHg at 2.7 Å", "the potential has no spin, and was given La in place of Pr"], "other_endings": [], "bonding": "shortest distance across 2.58 Å (Hg–Si, the film's atom first); contacts within 1.17 times their covalent radii and 0.7 Å of both atoms' shortest: Hg–Si 3.7 per nm² at 2.58–2.71 Å, Pr–Si 14.9 per nm² at 2.83–3.58 Å, Pr–Ti 5.0 per nm² at 3.31–3.34 Å", "structure": {"cell_A": [[5.284, 7.633, 0.0], [-5.284, 7.633, 0.0], [0.0, 0.0, 38.4]], "symbols": "Si Si Ti Ti Si Si Si Si Ti Ti Si Si Si Si Ti Ti Si Si Si Si Ti Ti Si Si Si Si Ti Ti Si Si Si Si Ti Ti Si Si Si Si Ti Ti Si Si Si Si Ti Ti Si Si Si Si Ti Ti Si Si Si Si Ti Ti Si Si Si Si Ti Ti Si Si Si Si Ti Ti Si Si Pr Hg Pr Hg Pr Hg Pr Hg Pr Hg Pr Hg Pr Hg Pr Hg Pr Hg Pr Hg Pr Hg Pr Hg Pr Hg Pr Hg Pr Hg Pr Hg Pr Hg Pr Hg Pr Hg Pr Hg", "substrate_atoms": 72, "positions_from_the_learned_potential_A": [[1.76, 10.29, 6.57], [-3.52, 6.15, 6.93], [-0.0, 8.67, 7.62], [-0.0, 11.91, 7.85], [0.0, 14.5, 8.45], [1.76, 10.08, 8.88], [1.76, 12.31, 9.67], [0.0, 7.74, 10.08], [-0.0, 10.3, 10.75], [-0.0, 13.61, 11.01], [1.76, 8.54, 11.63], [1.76, 11.66, 12.0], [-3.52, 6.25, 12.84], [0.0, 9.38, 13.2], [0.02, 11.93, 13.84], [-0.0, 15.22, 14.09], [1.75, 10.16, 14.79], [-3.49, 5.62, 15.15], [-0.0, 7.86, 15.91], [0.01, 11.0, 16.43], [0.04, 13.56, 16.9], [1.81, 9.14, 17.19], [1.79, 11.78, 17.95], [-3.41, 7.68, 18.24], [-1.76, 10.29, 6.57], [3.52, 6.15, 6.93], [-3.52, 8.67, 7.62], [1.76, 4.28, 7.85], [1.76, 6.87, 8.45], [-1.76, 10.08, 8.88], [-1.76, 12.31, 9.67], [-3.52, 7.74, 10.08], [1.76, 2.67, 10.75], [1.76, 5.97, 11.01], [-1.76, 8.54, 11.63], [-1.76, 11.66, 12.0], [3.52, 6.25, 12.84], [-3.52, 9.38, 13.2], [1.75, 4.3, 13.84], [1.77, 7.59, 14.09], [-1.76, 10.19, 14.76], [3.52, 5.57, 15.14], [-3.52, 7.86, 15.91], [1.76, 3.36, 16.43], [1.73, 5.93, 16.9], [-1.76, 9.23, 17.13], [-1.76, 11.81, 18.13], [3.52, 7.27, 18.27], [-0.0, 2.65, 6.57], [-0.0, 6.15, 6.93], [3.52, 8.67, 7.62], [-1.76, 4.28, 7.85], [-1.76, 6.87, 8.45], [-0.0, 2.44, 8.88], [-0.0, 4.68, 9.67], [3.52, 7.74, 10.08], [-1.76, 2.67, 10.75], [-1.76, 5.97, 11.01], [-0.0, 0.9, 11.63], [-0.0, 4.03, 12.0], [0.0, 6.25, 12.84], [3.52, 9.37, 13.21], [-1.76, 4.29, 13.84], [-1.76, 7.61, 14.09], [0.01, 2.52, 14.78], [-0.03, 5.61, 15.15], [3.53, 7.78, 15.96], [-1.76, 3.35, 16.41], [-1.76, 5.95, 17.01], [-0.04, 1.51, 17.19], [-0.02, 4.14, 17.95], [-0.1, 7.68, 18.24], [0.88, 10.05, 31.83], [3.52, 8.14, 31.48], [3.52, 10.04, 28.76], [0.88, 8.14, 29.16], [0.88, 10.04, 26.06], [3.52, 8.14, 26.06], [-1.76, 2.61, 23.09], [0.92, 8.14, 23.2], [0.45, 10.07, 20.04], [3.52, 8.69, 20.43], [0.88, 6.23, 31.83], [-1.76, 11.96, 31.48], [3.52, 6.23, 28.76], [0.88, 4.33, 29.16], [0.88, 6.23, 26.06], [-1.76, 11.95, 26.06], [3.53, 6.42, 23.41], [1.03, 4.28, 23.24], [1.25, 6.14, 20.18], [-1.76, 11.94, 21.18], [0.88, 2.42, 31.83], [-1.76, 8.14, 31.48], [-1.76, 10.04, 28.76], [-4.41, 8.14, 29.16], [0.88, 2.41, 26.06], [-1.76, 8.14, 26.06], [-1.76, 9.75, 23.33], [-4.44, 8.15, 23.19], [1.32, 2.43, 20.05], [-1.76, 7.7, 20.48], [0.88, 13.87, 31.83], [-1.76, 4.32, 31.48], [-1.76, 6.23, 28.76], [0.88, 11.96, 29.16], [0.88, 13.86, 26.06], [-1.76, 4.32, 26.06], [-1.77, 6.03, 23.13], [0.73, 11.92, 23.23], [0.51, 13.78, 20.18], [-1.76, 4.34, 20.22]], "relaxed_positions_A": [[1.76, 10.29, 6.57], [-3.52, 6.15, 6.93], [-0.0, 8.67, 7.62], [-0.0, 11.91, 7.85], [0.0, 14.5, 8.45], [1.76, 10.08, 8.88], [1.76, 12.31, 9.67], [0.0, 7.74, 10.08], [-0.0, 10.3, 10.75], [-0.0, 13.61, 11.01], [1.76, 8.54, 11.63], [1.76, 11.66, 12.0], [-3.52, 6.25, 12.84], [0.0, 9.39, 13.24], [0.01, 11.96, 13.85], [-0.01, 15.24, 14.14], [1.76, 10.2, 14.82], [-3.49, 5.67, 15.16], [-0.0, 7.9, 15.96], [0.0, 11.05, 16.47], [0.05, 13.61, 16.95], [1.81, 9.21, 17.22], [1.77, 11.8, 18.02], [-3.47, 7.7, 18.27], [-1.76, 10.29, 6.57], [3.52, 6.15, 6.93], [-3.52, 8.67, 7.62], [1.76, 4.28, 7.85], [1.76, 6.87, 8.45], [-1.76, 10.08, 8.88], [-1.76, 12.31, 9.67], [-3.52, 7.74, 10.08], [1.76, 2.67, 10.75], [1.76, 5.97, 11.01], [-1.76, 8.54, 11.63], [-1.76, 11.66, 12.0], [3.52, 6.25, 12.84], [-3.52, 9.39, 13.24], [1.75, 4.33, 13.85], [1.77, 7.6, 14.14], [-1.76, 10.22, 14.81], [3.52, 5.62, 15.16], [-3.52, 7.9, 15.96], [1.76, 3.42, 16.47], [1.71, 5.98, 16.95], [-1.76, 9.29, 17.2], [-1.76, 11.84, 18.13], [3.52, 7.22, 18.36], [-0.0, 2.65, 6.57], [-0.0, 6.15, 6.93], [3.52, 8.67, 7.62], [-1.76, 4.28, 7.85], [-1.76, 6.87, 8.45], [-0.0, 2.44, 8.88], [-0.0, 4.68, 9.67], [3.52, 7.74, 10.08], [-1.76, 2.67, 10.75], [-1.76, 5.97, 11.01], [0.0, 0.9, 11.63], [0.0, 4.03, 12.0], [0.0, 6.25, 12.84], [3.52, 9.38, 13.24], [-1.76, 4.32, 13.86], [-1.76, 7.62, 14.13], [0.01, 2.56, 14.82], [-0.03, 5.67, 15.16], [3.52, 7.8, 16.05], [-1.76, 3.42, 16.49], [-1.76, 6.03, 17.05], [-0.05, 1.57, 17.22], [-0.01, 4.17, 18.02], [-0.05, 7.7, 18.27], [0.88, 10.04, 31.7], [3.52, 8.13, 31.35], [3.52, 10.03, 28.63], [0.88, 8.13, 29.03], [0.88, 10.03, 25.93], [3.52, 8.12, 25.93], [-1.76, 2.55, 23.11], [0.94, 8.14, 23.1], [0.54, 10.01, 20.17], [3.52, 8.56, 20.57], [0.88, 6.22, 31.7], [-1.76, 11.95, 31.35], [3.52, 6.22, 28.63], [0.88, 4.32, 29.03], [0.88, 6.22, 25.93], [-1.76, 11.94, 25.93], [3.52, 6.31, 23.3], [0.99, 4.28, 23.18], [1.21, 6.12, 20.25], [-1.76, 11.83, 21.02], [0.88, 2.41, 31.7], [-1.76, 8.13, 31.35], [-1.76, 10.03, 28.63], [-4.41, 8.13, 29.03], [0.88, 2.4, 25.93], [-1.76, 8.12, 25.93], [-1.76, 9.81, 23.29], [-4.46, 8.14, 23.09], [1.22, 2.37, 20.17], [-1.76, 7.73, 20.38], [0.88, 13.86, 31.7], [-1.76, 4.31, 31.35], [-1.76, 6.22, 28.63], [0.88, 11.95, 29.03], [0.88, 13.85, 25.93], [-1.76, 4.31, 25.93], [-1.76, 6.14, 23.06], [0.77, 11.91, 23.17], [0.55, 13.75, 20.24], [-1.76, 4.28, 20.32]], "largest_force_eV_per_A": 0.051}, "notes_on_the_results": {"warnings": ["In the joined cell, through much of the slab of PrHg, some distances between neighbours have changed by about 0.3 Å beyond any strain, so it may no longer have the structure that is named."]}, "run_times": ["structure search with the learned potential PET-MAD and D3 (112 atoms): 168 s on 16 vCPUs (AMD EPYC).", "r²SCAN+rVV10 relaxation of a slab in our DFT code, 3 runs (40 to 112 atoms): 31 to 228 s each on 16 vCPUs (AMD EPYC, Intel Xeon).", "r²SCAN+rVV10 single point of a slab in our DFT code, 3 runs (40 to 112 atoms): 35 to 202 s each on 16 vCPUs (AMD EPYC, Intel Xeon)."]}